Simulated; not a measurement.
{"material": "amorphous SiO₂/largely crystalline HfO₂ with an oxide layer of 75% Dy and 25% Tl", "family": "dipole layers between amorphous silica and largely crystalline hafnia", "design": {"dopant": "Tl", "codopant": "Dy", "share": 75}, "added_cations_1e14_per_cm2": {"Dy": 5.44, "Tl": 1.81}, "method": "Learned potentials made this structure. NEP89 quenched the two films, and PET-MAD relaxed them, and then, with every mass set to 25 u, melted the middle of the stack at 5000 K, held it at 3200 K for 4.5 ps, cooled it to 1400 K in 9 ps and then to 100 K, and relaxed it. r²SCAN in our DFT code at 500 eV (PAW, Γ point, dipole correction) then relaxed it for up to 12 steps, towards 0.12 eV/Å. Atoms tagged 0 stayed where the potentials put them, and those tagged 2 moved as one body. The undoped stacks' and crystalline oxides' values were calculated beforehand in our DFT code, with the same PAW files. A threshold shift is the vacuum step of a blank, which is the same stack with a layer of HfO₂, less this stack's. The learned potential is poor for open 4f shells, so it melted Y in place of Dy, and only the DFT relaxation tells the two apart. There Dy is trivalent, with its 4f electrons held in the core, so their levels are left out of the gap.", "check_against_measurements": "This method missed its check: for six elements, differences between mean shifts were 0.32 V off, where 0.25 was allowed and predicting no change gives 0.44. That supports a large change's direction, and not its size. The other quantities are unchecked. Measured with Dy alone, in other stacks: about −0.25 V from a 1 nm cap, of which an unknown share reached the interface (Van Elshocht et al., Journal of Vacuum Science and Technology B 27, 209, 2009). No measured shift was compared for Tl.", "limits": "There is no silicon channel, gate metal or fixed charge, and the layer was put at the interface by hand. The potentials have no explicit long-range electrostatics. PET-MAD's energies favour large dipoles more than r²SCAN's do, so it probably exaggerates differences between layers. The slab's free faces can set its gap. The melt's height is fixed by an assumed volume for each oxide, which the added thickness mostly repeats.", "note": "This is one small glass. Its step scatters from glass to glass by 0.6 to 1.2 V, depending on the layer, so only the mean of many is a prediction. A state's shares are as our DFT code divides it among the atoms, and another division would give other shares.", "caution": "Some of these results are doubtful; see the notes after them.", "zero_of_the_shifts": "The blank only adds HfO₂ to HfO₂, which should shift nothing, yet its vacuum step lies 0.26 ± 0.05 V from that of the stack with no layer, for an unknown cause. So the zero of these shifts is unsure by about that much, and those from the blank were mostly more negative than the measured ones.", "threshold_shift_of_all_cells_V": {"mean": -0.504, "standard_error": 0.078, "cells": 124, "mean_from_the_stack_with_no_layer": -0.222}, "r2SCAN": {"vacuum_step_hafnia_less_silica_eV": -0.165, "slab_gap_eV": 3.675, "highest_filled_state_shares": {"O": 0.75, "Si": 0.0, "Hf": 0.02, "Dy": 0.04, "Tl": 0.18}, "lowest_empty_state_shares": {"O": 0.47, "Si": 0.03, "Hf": 0.03, "Dy": 0.13, "Tl": 0.34}, "threshold_shift_V": -0.89, "largest_force_left_eV_per_angstrom": 0.394, "dopants": {"Dy": {"effective_coordination_number": 4.58, "oxygen_bond_angstrom": 2.216, "share_of_its_oxygens_on_Si": 0.06, "share_of_its_oxygens_on_Hf": 0.78}, "Tl": {"effective_coordination_number": 5.13, "oxygen_bond_angstrom": 2.777, "share_of_its_oxygens_on_Si": 0.0, "share_of_its_oxygens_on_Hf": 0.89}}, "Si_O_Si_bridges": 48, "oxygens_on_one_Si": 1, "O_O_bonds": 0}, "structure_from_the_learned_potentials": {"cell_angstrom": [10.5, 10.5, 29.0], "elements": "O Si O O O Si Si Si Si O O Si O O Si O O Si O O O Si O O O O O Si Si Si O O O O O Si O Si O Si O O O Si Si O O O Si Si O O Si O Si O O O O O O Si O O Si O O O O O O Si Hf O O Hf O Hf O Hf O O Hf O Hf O O O O O Hf Hf Hf O O Hf O O O Hf O Hf O Hf O O O O Hf Hf Hf Hf O Hf O O O Hf O O O O O Hf O Hf O O O O Hf O O O O Hf O O O O O Hf O O O Dy O Tl O Dy O O Tl Dy Dy Dy O O O Dy O O", "tags": "000101101000011110101101111000110100010111000001100111101000011001010111222211211122221111112221221122221111221112222112212122111112211121222211111111111111111111", "positions_angstrom": [[9.705, 2.914, 5.165], [5.353, 4.503, 6.576], [2.316, 9.972, 5.689], [6.162, 3.696, 10.468], [0.91, 6.389, 7.505], [9.235, 6.158, 11.704], [5.28, 10.418, 11.576], [0.956, 6.766, 5.906], [1.636, 7.016, 11.543], [6.154, 0.969, 7.771], [7.594, 1.298, 5.603], [10.492, 2.656, 8.315], [0.578, 3.699, 7.219], [7.679, 8.501, 10.546], [4.966, 2.649, 10.76], [1.556, 7.233, 9.936], [2.221, 10.086, 10.079], [9.18, 1.547, 5.941], [5.289, 10.08, 9.984], [6.654, 5.392, 6.196], [1.134, 3.607, 11.563], [2.301, 9.892, 11.693], [1.204, 1.643, 8.693], [1.027, 0.188, 12.326], [6.223, 10.042, 16.359], [5.596, 1.523, 11.752], [9.185, 4.534, 11.976], [7.882, 5.614, 7.202], [3.874, 9.891, 6.226], [2.011, 6.292, 8.691], [0.199, 6.684, 12.189], [6.398, 6.282, 9.838], [5.508, 2.968, 6.058], [2.63, 5.764, 11.866], [10.183, 0.298, 5.592], [0.75, 9.684, 6.155], [4.953, 0.424, 5.523], [7.749, 7.221, 9.567], [9.308, 1.839, 7.54], [2.44, 4.382, 11.004], [10.175, 0.007, 10.066], [3.71, 3.465, 11.358], [0.666, 5.363, 5.083], [6.073, 1.426, 6.205], [3.725, 6.947, 6.388], [9.153, 5.271, 6.357], [5.13, 4.514, 8.197], [2.256, 4.831, 9.434], [10.055, 3.348, 11.262], [10.303, 4.247, 5.898], [4.221, 5.457, 5.931], [9.901, 3.334, 9.652], [0.999, 0.079, 9.115], [8.958, 9.892, 12.345], [6.323, 4.764, 9.278], [3.804, 10.355, 7.79], [9.611, 1.914, 11.865], [2.442, 7.147, 5.452], [4.506, 8.368, 6.151], [0.769, 9.697, 7.788], [0.193, 8.203, 5.689], [7.767, 8.69, 12.417], [6.252, 9.463, 12.416], [7.91, 7.113, 7.852], [4.909, 0.551, 8.74], [2.201, 8.357, 12.204], [7.689, 4.542, 8.423], [4.389, 1.925, 9.43], [3.37, 6.848, 7.985], [3.764, 10.334, 12.223], [9.062, 6.376, 10.111], [10.026, 0.354, 11.645], [0.881, 6.5, 23.479], [0.872, 2.497, 21.911], [0.88, 5.023, 22.095], [4.378, 1.246, 23.491], [9.61, 1.084, 20.021], [2.616, 10.182, 18.405], [2.63, 5.349, 23.911], [0.85, 2.176, 19.802], [4.398, 3.488, 18.369], [2.705, 7.372, 15.661], [6.128, 3.909, 22.385], [6.13, 0.097, 23.917], [0.877, 1.242, 23.49], [7.876, 10.276, 22.096], [9.63, 8.879, 20.158], [2.593, 3.59, 20.225], [2.642, 8.865, 20.197], [2.716, 10.377, 16.414], [6.066, 4.837, 18.496], [4.407, 2.15, 19.834], [7.879, 6.498, 23.481], [4.375, 7.746, 21.903], [0.878, 10.278, 22.089], [9.648, 4.934, 18.663], [2.627, 2.539, 23.865], [7.874, 2.499, 21.905], [9.645, 6.368, 20.058], [9.638, 10.039, 18.461], [6.131, 7.789, 23.859], [7.878, 1.247, 23.489], [4.38, 10.274, 22.102], [2.628, 3.907, 22.389], [9.578, 3.659, 20.264], [2.609, 1.096, 19.936], [4.447, 0.802, 18.256], [8.117, 3.52, 18.082], [6.128, 9.16, 22.387], [9.628, 9.163, 22.375], [6.176, 10.129, 18.47], [2.582, 4.719, 18.458], [6.229, 1.097, 19.965], [4.379, 6.493, 23.486], [2.622, 7.792, 23.856], [9.621, 2.543, 23.867], [7.874, 7.748, 21.896], [0.943, 7.465, 19.814], [2.631, 6.314, 19.917], [9.63, 5.354, 23.909], [4.378, 5.022, 22.096], [8.138, 7.015, 12.525], [9.629, 7.794, 23.846], [4.324, 7.482, 19.715], [4.375, 2.495, 21.906], [2.627, 9.16, 22.381], [6.023, 6.339, 19.96], [7.97, 0.729, 18.099], [7.837, 6.007, 18.263], [6.084, 8.875, 20.196], [7.794, 7.423, 19.819], [9.63, 0.099, 23.907], [6.129, 5.347, 23.909], [7.755, 8.644, 18.23], [0.84, 6.101, 18.12], [7.942, 2.203, 19.725], [2.624, 0.097, 23.91], [4.348, 8.774, 18.111], [7.878, 5.026, 22.094], [0.881, 7.748, 21.892], [6.126, 2.54, 23.86], [9.627, 3.911, 22.39], [6.244, 3.629, 20.171], [0.748, 3.56, 18.318], [9.544, 9.297, 16.427], [4.279, 8.992, 15.788], [5.634, 7.288, 15.617], [1.064, 1.992, 15.831], [4.34, 6.004, 18.055], [8.101, 0.139, 15.332], [2.683, 4.323, 16.49], [7.82, 8.768, 14.175], [4.474, 2.166, 16.086], [0.657, 7.466, 16.335], [7.684, 7.612, 16.087], [8.136, 4.043, 15.874], [8.566, 2.179, 15.129], [0.969, 8.705, 18.199], [0.784, 0.776, 18.19], [4.179, 5.713, 15.793], [6.104, 4.545, 16.393], [9.35, 5.992, 16.035]]}, "structure_after_r2SCAN": {"cell_angstrom": [10.5, 10.5, 29.0], "elements": "O Si O O O Si Si Si Si O O Si O O Si O O Si O O O Si O O O O O Si Si Si O O O O O Si O Si O Si O O O Si Si O O O Si Si O O Si O Si O O O O O O Si O O Si O O O O O O Si Hf O O Hf O Hf O Hf O O Hf O Hf O O O O O Hf Hf Hf O O Hf O O O Hf O Hf O Hf O O O O Hf Hf Hf Hf O Hf O O O Hf O O O O O Hf O Hf O O O O Hf O O O O Hf O O O O O Hf O O O Dy O Tl O Dy O O Tl Dy Dy Dy O O O Dy O O", "tags": "000101101000011110101101111000110100010111000001100111101000011001010111222211211122221111112221221122221111221112222112212122111112211121222211111111111111111111", "positions_angstrom": [[9.705, 2.914, 5.165], [5.353, 4.503, 6.576], [2.316, 9.972, 5.689], [6.178, 3.67, 10.457], [0.91, 6.389, 7.505], [9.218, 6.116, 11.628], [5.222, 10.419, 11.557], [0.956, 6.766, 5.906], [1.596, 7.014, 11.54], [6.154, 0.969, 7.771], [7.594, 1.298, 5.603], [10.492, 2.656, 8.315], [0.578, 3.699, 7.219], [7.661, 8.493, 10.45], [4.958, 2.654, 10.748], [1.527, 7.213, 9.932], [2.228, 10.112, 10.066], [9.18, 1.547, 5.941], [5.239, 10.074, 9.973], [6.654, 5.392, 6.196], [1.148, 3.56, 11.515], [2.256, 9.9, 11.674], [1.204, 1.643, 8.693], [0.953, 0.143, 12.29], [5.778, 10.292, 15.534], [5.548, 1.515, 11.743], [9.208, 4.506, 11.933], [7.882, 5.614, 7.202], [3.874, 9.891, 6.226], [2.011, 6.292, 8.691], [0.138, 6.727, 12.178], [6.414, 6.26, 9.835], [5.508, 2.968, 6.058], [2.572, 5.753, 11.883], [10.183, 0.298, 5.592], [0.75, 9.684, 6.155], [4.953, 0.424, 5.523], [7.764, 7.181, 9.531], [9.308, 1.839, 7.54], [2.435, 4.381, 10.994], [10.16, -0.026, 10.011], [3.736, 3.51, 11.365], [0.666, 5.363, 5.083], [6.073, 1.426, 6.205], [3.725, 6.947, 6.388], [9.153, 5.271, 6.357], [5.13, 4.514, 8.197], [2.274, 4.833, 9.427], [10.067, 3.321, 11.219], [10.303, 4.247, 5.898], [4.221, 5.457, 5.931], [9.904, 3.382, 9.614], [0.998, 0.081, 9.104], [8.848, 9.892, 12.209], [6.324, 4.748, 9.275], [3.804, 10.355, 7.79], [9.598, 1.89, 11.754], [2.442, 7.147, 5.452], [4.506, 8.368, 6.151], [0.769, 9.697, 7.788], [0.193, 8.203, 5.689], [7.694, 8.619, 12.224], [6.18, 9.417, 12.311], [7.91, 7.113, 7.852], [4.909, 0.551, 8.74], [2.197, 8.359, 12.145], [7.689, 4.542, 8.423], [4.378, 1.929, 9.422], [3.37, 6.848, 7.985], [3.718, 10.321, 12.258], [9.11, 6.358, 10.03], [9.966, 0.326, 11.583], [0.626, 6.521, 22.618], [0.617, 2.518, 21.05], [0.626, 5.044, 21.234], [4.124, 1.267, 22.63], [9.365, 1.125, 19.197], [2.384, 10.23, 17.591], [2.375, 5.37, 23.05], [0.595, 2.234, 18.958], [4.161, 3.52, 17.491], [2.442, 7.428, 14.878], [5.873, 3.93, 21.524], [5.876, 0.118, 23.056], [0.622, 1.263, 22.63], [7.622, 10.297, 21.236], [9.323, 8.879, 19.31], [2.346, 3.624, 19.358], [2.421, 8.896, 19.368], [2.462, 10.482, 15.585], [5.783, 4.871, 17.664], [4.152, 2.2, 18.984], [7.624, 6.519, 22.621], [4.12, 7.767, 21.042], [0.624, 10.299, 21.228], [9.413, 4.987, 17.672], [2.372, 2.56, 23.004], [7.619, 2.52, 21.044], [9.409, 6.406, 19.103], [9.486, 10.067, 17.683], [5.876, 7.81, 22.998], [7.623, 1.268, 22.628], [4.125, 10.295, 21.241], [2.374, 3.928, 21.528], [9.313, 3.698, 19.371], [2.349, 1.137, 19.125], [4.16, 0.848, 17.459], [7.834, 3.488, 17.201], [5.873, 9.182, 21.526], [9.373, 9.184, 21.514], [5.877, 10.163, 17.628], [2.341, 4.754, 17.584], [5.994, 1.141, 19.079], [4.124, 6.514, 22.625], [2.367, 7.812, 22.995], [9.366, 2.564, 23.006], [7.619, 7.77, 21.035], [0.727, 7.446, 18.983], [2.412, 6.329, 19.091], [9.375, 5.375, 23.048], [4.123, 5.043, 21.235], [7.994, 6.879, 12.313], [9.374, 7.815, 22.985], [4.071, 7.526, 18.861], [4.12, 2.516, 21.045], [2.372, 9.181, 21.52], [5.74, 6.362, 19.129], [7.767, 0.656, 17.236], [7.54, 6.0, 17.492], [5.819, 8.909, 19.359], [7.522, 7.45, 18.967], [9.375, 0.12, 23.046], [5.874, 5.368, 23.049], [7.31, 8.575, 17.298], [0.666, 6.13, 17.284], [7.71, 2.238, 18.879], [2.369, 0.118, 23.049], [4.09, 8.819, 17.251], [7.623, 5.047, 21.233], [0.626, 7.769, 21.032], [5.871, 2.561, 22.999], [9.372, 3.932, 21.529], [5.988, 3.656, 19.325], [0.511, 3.586, 17.437], [9.433, 9.245, 15.8], [3.988, 9.084, 14.888], [5.322, 7.395, 14.746], [0.792, 2.121, 15.041], [4.086, 6.048, 17.186], [7.859, 0.046, 14.892], [2.425, 4.382, 15.628], [7.784, 8.578, 13.882], [4.191, 2.1, 15.225], [0.423, 7.506, 15.56], [7.304, 7.226, 15.498], [7.885, 3.879, 15.028], [8.398, 2.007, 14.363], [0.807, 8.717, 17.419], [0.557, 0.814, 17.383], [3.917, 5.766, 14.917], [5.956, 4.79, 15.517], [9.173, 5.666, 15.514]]}, "notes_on_the_results": {"known_limit": "Where our DFT code holds a lanthanide's 4f shell in the core, it uses pslibrary's PAW files with an added f projector. That projector was set by agreement with VASP, so a repeat in VASP isn't wholly independent. "}, "run_times": ["melt and quench of 2 cells with the learned potential PET-MAD, 64 runs (162 atoms): 2,609 to 7,715 s each on 4 vCPUs (AMD EPYC, Intel Xeon).", "r²SCAN relaxation in our DFT code, 124 runs (162 atoms): 99 to 851 s each on 16 vCPUs (AMD EPYC, Intel Xeon).", "HSE06 single point in our DFT code, 4 runs (162 atoms): 441 to 795 s each on 16 vCPUs (AMD EPYC, Intel Xeon)."]}